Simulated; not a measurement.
{"formula": "Li5TaO5", "space_group": "C2/m", "property": "point defect", "of": {"defect": "Ta on Li's site", "site": ["Li", "4i", 0.2856, 0, 0.1535]}, "method": {"name": "r²SCAN supercell at one k-point, searched from several starting structures in PBEsol, relaxed in VASP, given its energies by single points in our DFT code, corrected for its size, and set against HSE06's band edges", "program": "VASP 6.6.1 for the supercells' structures, with our DFT code for their energies, our DFT code for the band edges and the permittivity, and pydefect 0.10.1 for the correction", "known_error": "This sort of defect wasn't checked systematically, but donors' levels deeper than 0.1 eV were 0.4 eV from measured ones on average, and anion vacancies' 0.6 eV; formation energies were 0.5 eV off for Schottky and Frenkel pairs, nearly all in halides, and a like calculation of neutral oxygen vacancies was 0.8 eV off. All those tests but the oxygen vacancies' had VASP's energies for the supercells, and not our DFT code's. The cells weren't relaxed again in our DFT code, which would usually change the energies only slightly. A capture's relaxation and emission peak are more sensitive to that."}, "notes": ["Where Ta has a partly filled d or f shell, its levels are less sure, since r²SCAN misplaces such a shell.", "The remaining notes are on the crystal's structure and ground state.", "In a wide-gap oxide of Ti, V, Nb, Ta, Mo or W, the gap in r²SCAN is typically 0 to 15% below the measured edge of absorption, by our tests."], "caution": "The crystal's structure or ground state is in some doubt; see the notes after the results.", "structure": {"cell": {"a": 9.709, "b": 3.993, "c": 5.794, "beta": 108.64}, "sites": [["Li", "2a", 0, 0, 0], ["Li", "4i", 0.2856, 0, 0.1535], ["Li", "4i", 0.3081, 0, 0.6393], ["Ta", "2c", 0, 0, 0.5], ["O", "2d", 0, 0.5, 0.5], ["O", "4i", 0.1459, 0, 0.3265], ["O", "4i", 0.1569, 0, 0.8177]], "relaxed_in": "r²SCAN", "starting_structure": "a calculated one from the Materials Project"}, "values": {"host_band_gap_eV": 5.37, "stable_charges": [4, 3, 2, 0, -1], "further_charges_may_be_stable": true, "transition_levels": [{"charges": "+4/+3", "above_valence_band_eV": 3.29, "below_conduction_band_eV": 2.07}, {"charges": "+3/+2", "above_valence_band_eV": 4.09, "below_conduction_band_eV": 1.28}, {"charges": "+2/0", "above_valence_band_eV": 4.27, "below_conduction_band_eV": 1.1}, {"charges": "0/-1", "above_valence_band_eV": 4.77, "below_conduction_band_eV": 0.6}], "formation_energy_with_fermi_level_at_valence_band_top_eV": {"+4": null, "+3": -8.78, "+2": -4.69, "+1": -0.42, "0": 3.84, "-1": 8.61, "-2": 14.03}, "formation_energy_with_fermi_level_in_mid_gap_eV": null, "growth_for_these_energies": {"favours_the_defect": "most", "chemical_potentials_from_elements_at_0_K_eV": {"Ta": 0.0, "Li": -0.38}, "in_equilibrium_with": ["elemental Ta", "solid Li₂O from the Materials Project", "solid Li₈Ta₂O₉ (structure by analogy)"]}, "opposite_growth": {"chemical_potentials_from_elements_at_0_K_eV": {"Ta": -10.21, "Li": -2.42}, "in_equilibrium_with": ["O₂ gas at 1000 K and 1 bar", "solid Li₂O from the Materials Project", "solid Li₈Ta₂O₉ (structure by analogy)"], "adds_to_formation_energy_eV": 8.17}, "unpaired_electrons": {"+4": 0, "+3": 1, "+2": 0, "0": 2, "-1": 3}}, "ground_state": {"method": "r²SCAN", "program": "our DFT code", "energy_above_hull_meV_per_atom": 4, "magnetic_order": "none"}, "notes_on_the_results": {"notes": ["Charges from +4 to −2 were calculated, in a supercell of 88 atoms whose images lie 9.7 Å apart. There, at one mean-value k-point, away from Γ, VASP relaxed 34 defect structures with PBEsol, and then, with r²SCAN, the best at each charge that the defect held. A relaxation stops, often at its first step in the second functional, once it is predicted to gain under 4 meV more in the first or 8 meV in the second, and that gain is counted. One that runs out of steps may have up to 50 meV left. The size correction (after Kumagai and Oba) uses a static permittivity of 12 to 33 by axis. Of three sites it is on the one that is lowest at a charge of +4, by 1.62 and 3.03 eV in PBEsol. Its other charges were started only there, and on another site its levels may differ.", "Aligned by the mean electrostatic potential, HSE06's valence-band top lies 0.76 eV below r²SCAN's, and its conduction-band bottom 0.30 eV above r²SCAN's, whose gap is 4.31 eV with the supercell's settings. These values leave out spin–orbit coupling, which narrows the ground state's gap by 0.05 eV. Unless it is said below, a deep level stays put while those edges move, so its depth changes by that edge's shift.", "The formation energies and levels are from single points in our DFT code with r²SCAN, at the same k-point, on the structures that VASP relaxed: the perfect cell's and the defect's at charges of +4, +3, +2, +1, 0, −1 and −2. The elements' energies are our DFT code's too, as the chemical potentials are. The structures, the spins, the orbitals that decide which states count and the relaxation that follows a capture are VASP's. So are r²SCAN's own gap and band edges above, and the energy by which the perfect crystal traps a carrier, which therefore compares only roughly with the energies here.", "The level (+2/0) takes more than one electron at once, but there the charge +1 lies 0.01 eV higher, so near that a negative U isn't shown.", "At a charge of +4, it has 5 O at 1.85 to 2.06 Å, where Li had 4 O at 1.93 to 2.07 Å. At a charge of +3, with one unpaired electron and 54% of the atoms' spin on one Ta, it has 5 O at 1.87 to 2.12 Å, where Li had 4 O at 1.93 to 2.07 Å. At a charge of +2, it has 4 O at 1.88 to 2.09 Å, where Li had 4 O at 1.93 to 2.07 Å (of which 1 O is now 2.37 Å away), and lies 0.4 Å off the site. At a charge of 0, with two unpaired electrons and 70% of the atoms' spin on one Ta, it has 5 O at 2.06 to 2.25 Å, where Li had 5 O at 1.93 to 2.39 Å, and lies 0.4 Å off the site. At a charge of −1, with three unpaired electrons and 61% of the atoms' spin on one Ta, it has 5 O at 2.14 to 2.23 Å, where Li had 5 O at 1.93 to 2.39 Å, and lies 0.5 Å off the site.", "These energies put the crystal 4 meV per atom above its competing phases of other formulas, which is within the functional's error, so it is taken as level with them, which narrows the chemical potentials' range or fixes them.", "O₂ is taken as no richer than at 1000 K and 1 bar, and all else is at 0 K. With the Fermi level near enough to the valence-band top its energy is below zero, so it would form until it had pushed the Fermi level back.", "At a charge of −2, where it isn't stable, the last carriers may be the band's own, which only so small a cell holds near the defect. The size correction reaches 2.3 eV, so the energy at a charge of +4 is less sure. Each charge's spin was chosen at a k-point that splits degenerate levels, and in PBEsol unless another came close there, so a higher one may be the true one. Only the nearest neighbours are listed, so longer bonds may be left out. In such a compound of Ta, HSE06's gap may be too wide as well as too narrow, and the levels' depths err with it. The edges' error also passes into the formation energies of charged states, and of those with a shallow or localised carrier.", "At one or more charges, the potentials at the distant atoms, on which the correction for the supercell's size is aligned, disagree among themselves. So that correction is unusually uncertain there, and the values that it's likeliest to spoil aren't given.", "The remaining notes are on the crystal's structure and ground state.", "Learned potentials relaxed some other structures of this formula and put them higher, and DFT didn't calculate them, so one may still be lower."]}, "run_times": {"this_property": ["Our DFT code, r²SCAN single point, 9 runs: from 6 s (11 atoms, 100 k-points) to 2.0 min (88 atoms, 1 k-point, spin-polarised, charged cell) on 4 vCPUs, summing to 11 min.", "Our DFT code, HSE06 single point with band energies (11 atoms, 50 k-points, bands at 5 k-points): 25 s on 16 vCPUs (AMD EPYC).", "Our DFT code, r²SCAN single point with band energies (11 atoms, 240 k-points, bands at 4 k-points): 8 s on 4 vCPUs (AMD EPYC).", "Our DFT code, r²SCAN DFPT Γ-point phonons, permittivity and Born charges with their ground state (11 atoms, 100 k-points, further k-points of its own for the field's response): 19 s on 16 vCPUs (AMD EPYC).", "pydefect, finite-size charge corrections, 37 runs: 2 to 4 s each on 4 vCPUs, summing to 96 s.", "Its runs, timed or not, include those on the perfect crystal, and any on an element, but not those behind its hull of competing phases."]}}